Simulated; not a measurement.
{"formula": "Ba2BiTaO6", "space_group": "C2/m", "property": "Seebeck coefficient against doping and temperature", "of": {"carriers": "electrons"}, "method": {"name": "Boltzmann equation at a constant relaxation time, on HSE06's bands with spin–orbit coupling, as our own script fitted them to its levels and r²SCAN's", "program": "The DFT code and BoltzTraP2 26.3.1"}, "notes": ["BoltzTraP2 interpolated the bands from 379 k-points that symmetry leaves distinct, and misses further points near the edges by about 1 meV.", "Each mass is that of one parabolic band with as many electrons and the same conductivity or Seebeck coefficient.", "The values without an axis are for grains of all orientations side by side. In so low a symmetry the axes are the conductivity's principal ones, which are found anew at each doping and temperature.", "While one sign of carrier conducts, the coefficient depends on how the relaxation time changes with energy, and not on its length. The second set of values has scattering in proportion to the density of states, which in doped crystals missed measurements by more, nearly always falling short, and sometimes had the wrong sign.", "Doping only moves the Fermi level in the static crystal's bands, which is crude at 10²¹ per cm³. Phonon drag and polarons are left out, and whether the crystal can be so doped or so heated isn't calculated.", "The remaining notes are on the crystal's structure and ground state.", "With spin–orbit coupling a gap in r²SCAN is usually too narrow, so it needn't be nearer the real one than the gap without."], "caution": "Some of these results are doubtful; see the notes after them.", "structure": {"cell": {"a": 10.462, "b": 6.046, "c": 6.11, "beta": 125.29}, "sites": [["Ba", "4i", 0.2488, 0, 0.7442], ["Bi", "2a", 0, 0, 0], ["Ta", "2d", 0, 0.5, 0.5], ["O", "4i", 0.2712, 0, 0.2073], ["O", "8j", 0.0347, 0.2678, 0.3073]], "relaxed_in": "r²SCAN", "starting_structure": "a calculated one from the Materials Project"}, "values": {"net_doping_per_cm3": [1e+18, 1e+19, 1e+20, 1e+21], "seebeck_coefficient_microvolt_per_K": {"300 K": [-415, -228, -112, -49], "600 K": [-564, -371, -208, -93], "900 K": [-657, -460, -276, -126]}, "seebeck_coefficient_with_scattering_by_density_of_states_microvolt_per_K": {"300 K": [-348, -161, -21, -6], "600 K": [-448, -253, -86, -19], "900 K": [-524, -328, -147, -40]}, "seebeck_coefficient_by_axis_microvolt_per_K": {"best conducting": {"300 K": [-413, -225, -104, -49], "600 K": [-553, -359, -196, -92], "900 K": [-645, -448, -265, -124]}, "second": {"300 K": [-414, -225, -106, -46], "600 K": [-556, -363, -201, -89], "900 K": [-650, -453, -270, -121]}, "third": {"300 K": [-427, -242, -142, -53], "600 K": [-602, -408, -239, -100], "900 K": [-687, -490, -300, -134]}}, "conductivity_over_relaxation_time_1e18_per_ohm_m_s": {"300 K": [0.057, 0.56, 5.1, 39], "600 K": [0.05, 0.5, 4.7, 36], "900 K": [0.043, 0.42, 4.1, 33]}, "conductivity_over_relaxation_time_by_axis_1e18_per_ohm_m_s": {"best conducting": {"300 K": [0.074, 0.73, 6.3, 42], "600 K": [0.061, 0.61, 5.5, 39], "900 K": [0.049, 0.49, 4.6, 35]}, "second": {"300 K": [0.07, 0.69, 6.0, 41], "600 K": [0.059, 0.58, 5.3, 38], "900 K": [0.048, 0.48, 4.6, 34]}, "third": {"300 K": [0.028, 0.28, 3.0, 33], "600 K": [0.03, 0.31, 3.2, 31], "900 K": [0.03, 0.3, 3.1, 28]}}, "fermi_level_above_the_conduction_band_bottom_eV": {"300 K": [-0.06, 0.01, 0.12, 0.31], "600 K": [-0.19, -0.06, 0.08, 0.29], "900 K": [-0.35, -0.17, 0.02, 0.26]}, "conductivity_mass_in_electron_masses": {"300 K": [0.49, 0.5, 0.55, 0.73], "600 K": [0.56, 0.57, 0.6, 0.78], "900 K": [0.66, 0.66, 0.69, 0.86]}, "seebeck_mass_in_electron_masses": {"300 K": [0.55, 0.56, 0.89, 1.7], "600 K": [0.86, 0.89, 1.1, 1.6], "900 K": [1.2, 1.2, 1.3, 1.6]}, "highest_power_factor_over_relaxation_time_1e10_W_per_m_K2_s": {"300 K": 10, "600 K": 32, "900 K": 52}, "doping_at_that_power_factor_per_cm3": {"300 K": 4e+20, "600 K": 7e+20, "900 K": 8e+20}, "seebeck_coefficient_at_that_power_factor_microvolt_per_K": {"300 K": -72, "600 K": -110, "900 K": -142}, "with_a_coefficient_of_at_least_100_microvolt_per_K": {"highest_power_factor_over_relaxation_time_1e10_W_per_m_K2_s": {"300 K": 8.2}, "doping_at_that_power_factor_per_cm3": {"300 K": 2e+20}, "seebeck_coefficient_at_that_power_factor_microvolt_per_K": {"300 K": -101}}, "gap_of_these_bands_eV": 2.91}, "ground_state": {"method": "r²SCAN", "program": "dft", "energy_above_hull_meV_per_atom": 10, "magnetic_order": "none"}, "notes_on_the_results": {"notes": ["The bands are r²SCAN's, corrected by a fit to HSE06's own levels at 55 k-points. Near the edges the fit misses a point that is left out of it by about 1 meV, on average.", "The bands have a gap of 2.91 eV, against a gap of 2.25 eV in r²SCAN with spin–orbit coupling.", "Within 0.3 eV of their bottom, the conduction bands have minima at the zone-boundary point k = (1, 0, −0.5) (one valley), at the zone-boundary point k = (0, 0, 0.5) (one valley, 0.12 eV higher) and at the zone-boundary point k = (0.5, 0.5, 0) (2 valleys, 0.15 eV higher). Here k is in the reciprocal axes of the conventional cell. Valleys with a barrier of under 15 meV between them count as one.", "The highest power factor is sought among the dopings of 10¹⁷ to 10²¹ per cm³ that give the coefficient the carriers' own sign, and leave the Fermi level within 0.5 eV of the gap. At 300 K its coefficient is under 100 μV/K in size, so the carriers' own conduction of heat would leave a poor thermoelectric.", "The remaining notes are on the crystal's structure and ground state.", "Without spin–orbit coupling, a wide gap in r²SCAN of an oxide of Bi is typically within about 10% of the measured edge of absorption."], "on_the_method": {"known_error": "In our only tests with gaps over 1 eV in r²SCAN, on three oxides and TiCoSb, whose gaps reach 2.2 eV, it fell short of all 14 measured coefficients, typically by a third."}}, "run_times": {"this_property": ["r²SCAN+SOC single point with band energies, 6 runs (10 atoms, 4×4×4 k-mesh): from 8 s (bands at 10 k-points) to 25 s (bands at 149 k-points) on 16 vCPUs (AMD EPYC), summing to 1.7 min.", "Gaussian-process model of a hybrid's correction to the bands, 3 runs: 1 s each on 4 vCPUs (AMD EPYC), summing to 3 s.", "HSE06+SOC single point with band energies, 2 runs (10 atoms, 3×3×3 k-mesh, light settings): 80 s (bands at 20 k-points) and 95 s (bands at 25 k-points) on 16 vCPUs (AMD EPYC).", "BoltzTraP2, band interpolation and Boltzmann transport (10 atoms, 3 bands, 379 irreducible k-points): 5 s on 4 vCPUs (AMD EPYC).", "BoltzTraP2, band interpolation and search for valleys (10 atoms, 3 bands, 379 irreducible k-points): 3 s on 4 vCPUs (AMD EPYC).", "Together these used 74 vCPU-minutes."]}}